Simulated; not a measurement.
{"formula": "SrTiO3", "space_group": "Pm-3m", "property": "a dopant's or impurity's charge states, levels and formation energy", "of": {"defect": "Bi on Sr's site"}, "series": ["Guests on Sr's site in SrTiO3 (Pm-3m)", "Bi on Sr's site in different crystals"], "results": {"r²SCAN": {"method": {"name": "r²SCAN supercell at one k-point, searched from several starting structures in PBEsol, corrected for its size, and set against HSE06's band edges, with the energies of the states that are stable or nearly so from a larger supercell of 130 atoms", "program": "VASP 6.6.1 for the supercells and the alignment of the band edges, and our DFT code for the host's permittivities, gap in HSE06 and competing phases, with our own scripts for the search, the relaxations and the size correction", "known_error": "As it's run here, against 16 measured levels of s and p elements on a site (12 in Si or Ge), this method was 0.09 eV off on average, or 7% of the gap (34% at worst), where guessing mid-gap is 31% off. That passed our mark. It gave no value for 2 more. The tests of the method as it's run here weren't blind: the calculation, and our rules for which values count, were refined after results on those cases had been seen, though nothing was fitted to them. Formation energies were checked only for 8 interstitial 3d metals in Si, and were 0.43 eV (16%) from measured ones on average, and mostly too low.", "formation_energies": "They are VASP's, all raised by 0.06 eV, which is our DFT code's difference from it on single points at a charge of +1, each with its own elements. That is because VASP's PAW files here are lighter."}, "values": {"host_band_gap_in_HSE06_eV": 3.33, "stable_charges": [1, 0], "further_charges_may_be_stable": true, "transition_levels": [{"charges": "+1/0", "rests_on": "a hydrogen-like model with r²SCAN's band mass", "above_valence_band_eV": 3.33, "below_conduction_band_eV": 0.0, "kind": "shallow donor"}], "formation_energy_with_fermi_level_at_valence_band_top_eV": {"+1": -2.29, "0": 1.04}, "formation_energy_with_fermi_level_in_mid_gap_eV": -0.62, "growth_for_these_energies": {"favours_the_defect": "most", "chemical_potentials_from_elements_at_0_K_eV": {"Bi": 0.0, "Sr": -4.97}, "in_equilibrium_with": ["elemental Bi", "solid Bi₄Ti₃O₁₂ from the Materials Project", "solid Bi₂Ti₄O₁₁ from the Materials Project"]}}, "bader_charges": {"method": "Bader's partition of r²SCAN's density in our DFT code, on VASP's structures and spins, in units of e. They are usually much smaller than formal charges.", "by_the_cell's_charge": {"+1": {"guest": 1.99, "atom_that_it_replaces": 1.63, "nearest_neighbours": [{"element": "O", "count": 5, "mean_charge": -1.31, "in_the_perfect_crystal": -1.32}]}}}, "second_code": {"method": "Our DFT code repeated the stable states in r²SCAN as single points on VASP's structures and spins, with its own PAW files and its own energies of the elements. It then searched each for a lower electronic state, with the spin free and the atoms held. The structures, the band edges, any change in a larger supercell and any hydrogen-like estimate are taken from the first calculation, so those aren't checked.", "formation_energy_from_the_elements_in_mid_gap": {"VASP_eV": 4.29, "dft_eV": 4.35, "difference_as_percent": 1.4}, "search_by_charge": {"+1": "It found no state more than 0.05 eV lower."}}}, "HSE06": {"method": {"name": "HSE06 supercell at one k-point, with the atoms relaxed from where r²SCAN left them after a search in PBEsol, and corrected for its size, with r²SCAN's changes of energy in a larger supercell of 130 atoms", "program": "Our DFT code, after the semilocal runs in VASP 6.6.1, with our own scripts for the search, the relaxations and the size correction", "known_error": "As it's run here, against 18 measured levels of s and p elements on a site (13 in Si or Ge), this method was 0.08 eV off on average, or 9% of the gap (36% at worst), and mostly too high, where guessing mid-gap is 32% off. That passed our mark. The tests of the method as it's run here weren't blind: the calculation, and our rules for which values count, were refined after results on those cases had been seen, though nothing was fitted to them."}, "values": {"host_band_gap_eV": 3.33, "stable_charges": [1, 0], "further_charges_may_be_stable": true, "transition_levels": [{"charges": "+1/0", "rests_on": "a hydrogen-like model with r²SCAN's band mass", "above_valence_band_eV": 3.33, "below_conduction_band_eV": 0.0, "kind": "shallow donor"}]}}, "DD-RSH-CAM": {"method": {"name": "DD-RSH-CAM supercell at one k-point, with the atoms relaxed from where r²SCAN left them after a search in PBEsol, and corrected for its size, with r²SCAN's changes of energy in a larger supercell of 130 atoms", "program": "Our DFT code, after the semilocal runs in VASP 6.6.1, with our own scripts for the search, the relaxations and the size correction", "known_error": "As it's run here, against 16 measured levels of s and p elements on a site (13 in Si or Ge), this method was 0.10 eV off on average, or 10% of the gap (42% at worst), and mostly too high, where guessing mid-gap is 31% off. That passed our mark. It gave no value for 2 more. The tests of the method as it's run here weren't blind: the calculation, and our rules for which values count, were refined after results on those cases had been seen, though nothing was fitted to them."}, "values": {"host_band_gap_eV": 4.27, "stable_charges": [1, 0], "further_charges_may_be_stable": true, "transition_levels": [{"charges": "+1/0", "rests_on": "a hydrogen-like model with r²SCAN's band mass", "above_valence_band_eV": 4.27, "below_conduction_band_eV": 0.0, "kind": "shallow donor"}]}}}, "agreement": "The functionals r²SCAN, HSE06 and DD-RSH-CAM agree that this defect can turn positive (a donor level), and that it is stable at a charge of +1 and 0. A level counts here however deep it is, and needn't dope the crystal. Further charges may be stable in each. The one level that can be compared is (+1/0): r²SCAN, HSE06 and DD-RSH-CAM make it shallow by the same hydrogen-like model, and differ by under 1% of the gap. These results aren't independent: the hybrids start from r²SCAN's structures and spins, or from each other's, and try no other charge, and r²SCAN takes HSE06's band edges.", "formation_energy_from_the_elements_in_mid_gap": {"about": "The guest comes from its element at 0 K, and any atom that it replaces returns to its own, so no compound limits their chemical potentials. The Fermi level is in the middle of HSE06's gap, and each method has its own lowest charge there. The elements have r²SCAN's structures and magnetic orders in each method, but for weak moments and moves worth under 0.05 eV, and any change that r²SCAN found in a larger supercell is added in each. Unless it's noted otherwise, the r²SCAN and rev-vdW-DF2 values are VASP's, shifted by our DFT code's difference from it on single points in r²SCAN. The HSE06 value comes from the same code and supercells as its levels, with no dispersion forces. The rev-vdW-DF2 value comes from single points in VASP on r²SCAN's structures and spins, at each charge within 0.5 eV of the lowest in r²SCAN. HSE06's and rev-vdW-DF2's formation energies haven't been checked against measurements.", "r²SCAN": {"program": "VASP, shifted towards our DFT code", "charge": 1, "energy_eV": 4.35}, "HSE06": {"program": "our DFT code", "charge": 1, "energy_eV": 4.21, "by_charge_with_fermi_level_at_valence_band_top_eV": {"+1": 2.54}}, "rev-vdW-DF2": {"program": "VASP, shifted towards our DFT code", "charge": 1, "energy_eV": 4.14}, "agreement": {"on_the_sign": "they agree", "spread_eV": 0.21, "spread_as_percent_of_the_mean_size": 5}}, "explaining_quantities": {"about": "These are for the first supercell, and the charges that came out stable, except those whose energy is only an estimate. Each functional relaxes from the last one's structure, and stops once it's predicted to gain under 8 meV more (16 in r²SCAN, after its first step), so distances may be a few hundredths of an Å off its own minimum, or still the last one's. One k-point can split bonds that should be equal, by as much as 6% for a soft centre in a narrow gap, and so a splitting of that size doesn't show a real distortion. A guest's move off its site may be false too. Orbitals are Kohn–Sham ones at the supercell's one k-point, which misses the band edges, and count from that functional's own valence-band top with no correction for the cell's charge, so they aren't transition levels. The nearest atoms needn't all be bonded.", "host_band_edges_on_r²SCAN's_structure_with_the_mean_potentials_aligned": {"r²SCAN": {"valence_band_top_eV": 0.0, "conduction_band_bottom_eV": 2.24}, "HSE06": {"valence_band_top_eV": -0.7, "conduction_band_bottom_eV": 2.63}}, "r²SCAN": {"moments_and_shares": "within VASP's atomic spheres", "nearest_atoms_of_the_replaced_atom_Å": {"O": [2.76, 2.76, 2.76, 2.76, 2.76, 2.76, 2.76, 2.76, 2.76, 2.76, 2.76, 2.76]}, "by_charge": {"+1": {"nearest_atoms_Å": {"O": [2.25, 2.35, 2.38, 2.47, 2.51, 2.78, 2.8, 3.01, 3.06, 3.12, 3.15], "Ti": [3.11]}, "guest_off_its_site_Å": 0.39, "largest_move_of_a_host_atom_Å": 0.27, "the_cell's_moment_μB": 0, "highest_filled_orbital": {"eV": -0.32, "percent_on_the_guest": 2}, "lowest_empty_orbital": {"eV": 2.69, "percent_on_the_guest": 0}}}}, "HSE06": {"moments_and_shares": "Hirshfeld's and Voronoi's, in our DFT code", "nearest_atoms_of_the_replaced_atom_Å": {"O": [2.76, 2.76, 2.76, 2.76, 2.76, 2.76, 2.76, 2.76, 2.76, 2.76, 2.76, 2.76]}, "by_charge": {"+1": {"nearest_atoms_Å": {"O": [2.21, 2.29, 2.31, 2.55, 2.61, 2.76, 2.88, 2.97, 3.04, 3.18, 3.21], "Ti": [3.1]}, "guest_off_its_site_Å": 0.43, "largest_move_of_a_host_atom_Å": 0.24, "the_cell's_moment_μB": 0, "highest_filled_orbital": {"eV": -0.32, "percent_on_the_guest": 1}, "lowest_empty_orbital": {"eV": 3.92, "percent_on_the_guest": 0}}}}, "DD-RSH-CAM": {"moments_and_shares": "Hirshfeld's and Voronoi's, in our DFT code", "nearest_atoms_of_the_replaced_atom_Å": {"O": [2.76, 2.76, 2.76, 2.76, 2.76, 2.76, 2.76, 2.76, 2.76, 2.76, 2.76, 2.76]}, "by_charge": {"+1": {"nearest_atoms_Å": {"O": [2.18, 2.24, 2.28, 2.61, 2.67, 2.73, 2.91, 2.93, 3.01, 3.21, 3.26], "Ti": [3.06]}, "guest_off_its_site_Å": 0.5, "largest_move_of_a_host_atom_Å": 0.22, "the_cell's_moment_μB": 0, "highest_filled_orbital": {"eV": -0.31, "percent_on_the_guest": 1}, "lowest_empty_orbital": {"eV": 4.84, "percent_on_the_guest": 0}}}}}, "structure": {"host": {"relaxed_in": "r²SCAN", "relaxed_by": "our DFT code", "cell": {"a": 3.907}, "sites": [["Sr", "1a", 0, 0, 0], ["Ti", "1b", 0.5, 0.5, 0.5], ["O", "3c", 0, 0.5, 0.5]], "starting_structure": "a measured one from the Crystallography Open Database"}, "defect_in_r²SCAN": {"supercell_vectors_Å": [[3.907, 7.813, 3.907], [3.907, 3.907, -7.813], [-3.907, 7.813, -3.907]], "the_16_nearest_atoms_from_the_guest_by_charge_Å": {"+1": [["O", -1.69, 0.15, -1.48], ["O", 0.34, -1.57, -1.71], ["O", -1.47, -1.86, 0.24], ["O", -1.44, 0.16, 2.0], ["O", 0.33, 1.89, -1.61], ["O", -1.65, 2.23, 0.24], ["O", 2.22, -1.69, 0.25], ["O", 0.35, -1.93, 2.28], ["O", 2.45, 0.16, -1.82], ["Ti", -1.7, -1.88, -1.79], ["O", 2.36, 2.02, 0.25], ["O", 0.34, 2.26, 2.17], ["O", 2.2, 0.15, 2.34], ["Ti", -1.69, 2.15, -1.78], ["Ti", -1.68, -1.84, 2.2], ["Ti", 2.28, -1.82, -1.76]]}}}, "notes": {"on all the methods": ["The perfect crystal gains by a distortion that a defect or a carrier set off in another calculation, so it is probably unstable at 0 K. These numbers count from the undistorted form, and a state whose cell has taken up that distortion comes out too low.", "Charges from +3 to +1 were calculated, in a supercell of 60 atoms whose images lie 9.6 Å apart. There, at one mean-value k-point, away from Γ, VASP relaxed 14 defect structures with PBEsol, and then, with r²SCAN, the best at each charge that the defect held. A relaxation stops, often at its first step in the second functional, once it is predicted to gain under 4 meV more in the first or 8 meV in the second (16 after its first step), and that gain is counted. One that runs out of steps may have up to 50 meV left. The size correction (after Kumagai and Oba) uses a static permittivity taken as over 200. In our DFT code's perturbation theory with r²SCAN a polar vibration is imaginary, at 91i cm⁻¹, so the crystal has no static permittivity of its own, and that vibration is taken as real and very soft. Of the structures in PBEsol, 4 began from random distortions, at a charge of +1. Where PBEsol left other forms near the best there, the lowest few were relaxed in r²SCAN too. That stage found no clearly lower state that is counted. Since the first supercell's size can decide between close structures, one more of them, at a charge of +1, was relaxed in r²SCAN in a larger one too. No clearly lower state came of that.", "Spin–orbit coupling is left out, and could move a level in the 6p shell of Bi by half an eV or more, though hardly one in its 6s shell. No run was made at a charge of 0, so a deeper state there isn't ruled out. No run was made at a negative charge, since the search stops where PBEsol shows no level of the defect's own for more electrons, so such a state isn't ruled out.", "Only the nearest neighbours are listed, so longer bonds may be left out.", "Every value leaves out spin–orbit coupling, which in r²SCAN narrows the host's gap by 0.02 eV (1%).", "The host was relaxed with its symmetry kept. On a coarser k-mesh that both codes took, VASP's gap with the supercell's PAW files differs from our DFT code's in HSE06 by −0.077 eV (−2.3%), and in DD-RSH-CAM by −0.089 eV (−2.1%). The conduction-band bottom is set by our DFT code's gap, so depths below it from VASP's cells would change by as much against VASP's own.", "DD-RSH-CAM's share of exact exchange comes from the electronic permittivity in r²SCAN, and wasn't made self-consistent. Fitted to the screening in the random-phase approximation on r²SCAN's bands, its inverse range is 1.43 Å⁻¹.", "The search can still miss a lower structure. In 91 settled defects of a random sample, twelve further random starting structures at each charge that they held lowered the least energy at some Fermi level by over 0.1 eV in 11, in r²SCAN's first supercell. The median of those falls was 0.4 eV (17% of the gap), and the largest 1.9 eV. Counting unstable charges too, 27 of 424 states fell by over 0.1 eV. This record's values include no such further random structures.", "To scale any error here, 0.1 eV is 3% of this crystal's gap in HSE06. The tests and other runs of ours that the methods' notes cite mostly used earlier builds of the programs."], "on r²SCAN": ["Aligned by the mean electrostatic potential, HSE06's valence-band top lies 0.70 eV below r²SCAN's, and its conduction-band bottom 0.39 eV above r²SCAN's, whose gap is 2.24 eV with the supercell's settings. Unless it is said below, a deep level stays put while those edges move, so its depth changes by that edge's shift.", "With r²SCAN, VASP also relaxed the states that are stable or nearly so in a larger supercell, of 130 atoms whose images lie 12.4 Å apart, and corrected them likewise. That changed their energies by −0.04 eV at +1. The results include those changes, while the structures are the first cell's. Any other charge takes the change of the nearest one that was repeated. Counting from the valence-band top, the first cell alone gave (+1/0) shallow, under 0.01 eV from the conduction-band bottom by a hydrogen-like model.", "The level (+1/0) is shallow: no supercell had that charge, and a hydrogen-like model with a calculated band mass of 0.89 free-electron masses binds it by under 0.01 eV.", "At a charge of +1, it has 7 O at 2.25 to 2.80 Å, where Sr had 12 O at 2.76 Å (of which 5 O are now 3.01 to 3.22 Å away), and lies 0.4 Å off the site.", "O₂ is taken as no richer than at 1000 K and 1 bar, and all else is at 0 K. With the Fermi level less than 2.29 eV above the valence-band top its energy is below zero, so it would form until it had pushed the Fermi level back.", "In such a compound of Ti, HSE06's gap may be too wide as well as too narrow, and the levels' depths err with it. The edges' error also passes into the formation energies of charged states, and of those with a shallow or localised carrier.", "The chemical potentials rest on energies at 0 K in r²SCAN, by our DFT code, of the elements, the host and any competing phases, each relaxed within its symmetry and searched for lower magnetic states in small cells. Those phases were picked from lists of known and predicted crystals by earlier calculations and learned potentials' estimates, so one may have been missed. Unmeasured cells that seem to be only the host with a little of the guest weren't counted."], "on HSE06": ["Our DFT code then relaxed the perfect cell and one of the defect's structures in HSE06, on the same lattice. The perfect cell's atoms hardly moved. The valence-band top is the perfect cell's highest level, moved by HSE06's step from its k-point to the true top, and the gap of 3.3 eV is HSE06's by our DFT code.", "At each structure's end our DFT code searched for a lower electronic state, with the net spin free. The atoms were held in that search, so it can miss a state that is lower only once they have moved. For the states that count it found none more than 0.03 eV lower.", "With r²SCAN, VASP also relaxed the states that are stable or nearly so in a larger supercell, of 130 atoms whose images lie 12.4 Å apart, and corrected them likewise. That changed their energies by −0.04 eV at +1. HSE06 wasn't run in that cell, and its energies at those charges are given the same changes. Any other charge takes the change of the nearest one that was repeated.", "As the Fermi level rises through the gap, the defect's charge goes from +1 to 0. (+1/0) is shallow: no supercell had that charge, and a hydrogen-like model with a calculated band mass of 0.89 free-electron masses binds it by under 0.01 eV. No negative state was found to be stable in the gap.", "Counting from the valence-band top, the study from r²SCAN's energies, in the same gap, has (+1/0) shallow, under 0.01 eV from the conduction-band bottom by a hydrogen-like model.", "At a charge of +1, it has 7 O at 2.21 to 2.88 Å, where Sr had 12 O at 2.76 Å (of which 5 O are now 2.97 to 3.26 Å away), and lies 0.4 Å off the site.", "The defect's own relaxation in HSE06 gained 0.10 eV at +1.", "A shallow level's depth isn't the hybrid's own, since the model takes the mass and permittivity that the study in r²SCAN used. In such a compound of Ti, HSE06's gap may be too wide as well as too narrow, and the levels' depths err with it."], "on DD-RSH-CAM": ["Our DFT code then relaxed the perfect cell and one of the defect's structures in DD-RSH-CAM, on the same lattice. The perfect cell's atoms hardly moved. The valence-band top is the perfect cell's highest level, moved by DD-RSH-CAM's step from its k-point to the true top, and the gap of 4.3 eV is DD-RSH-CAM's by our DFT code. DD-RSH-CAM's share of exact exchange falls from 100% at short range to 18% at long range, which is the inverse of the crystal's electronic permittivity, and is half way between at 0.3 Å. Where a band edge is made of d levels whose shell isn't full, DD-RSH-CAM's gap can be far too wide: by 1 to 3 eV in the monoxides from MnO to NiO (Liu et al., 2020, J. Phys.: Condens. Matter 32, 015502). In our tests it is 0.7 eV too wide in TiO₂, whose shell is empty, and in LiCoO₂, whose cobalt has no moment, it is 6.5 eV where HSE06 gives 4.2.", "At each structure's end our DFT code searched for a lower electronic state, with the net spin free. The atoms were held in that search, so it can miss a state that is lower only once they have moved. For the states that count it found none more than 0.03 eV lower.", "With r²SCAN, VASP also relaxed the states that are stable or nearly so in a larger supercell, of 130 atoms whose images lie 12.4 Å apart, and corrected them likewise. That changed their energies by −0.04 eV at +1. DD-RSH-CAM wasn't run in that cell, and its energies at those charges are given the same changes. Any other charge takes the change of the nearest one that was repeated.", "As the Fermi level rises through the gap, the defect's charge goes from +1 to 0. (+1/0) is shallow: no supercell had that charge, and a hydrogen-like model with a calculated band mass of 0.89 free-electron masses binds it by under 0.01 eV. No negative state was found to be stable in the gap.", "Counting from the valence-band top, the study from r²SCAN's energies, in HSE06's gap of 3.3 eV, has (+1/0) shallow, under 0.01 eV from the conduction-band bottom by a hydrogen-like model.", "At a charge of +1, it has 8 O at 2.18 to 2.93 Å, where Sr had 12 O at 2.76 Å (of which 4 O are now 3.01 to 3.29 Å away), and lies 0.5 Å off the site.", "The defect's own relaxation in DD-RSH-CAM gained 0.16 eV at +1.", "A shallow level's depth isn't the hybrid's own, since the model takes the mass and permittivity that the study in r²SCAN used."]}, "run_times": ["HSE06 single point, with a search for lower states, in our DFT code (60 atoms): 207 s on 8 vCPUs (AMD EPYC).", "HSE06 relaxation, with a search for lower states, in our DFT code, 2 runs (60 atoms): 83 to 988 s each on 8 vCPUs (AMD EPYC, Intel Xeon).", "HSE06 band edges of the host in our DFT code (5 atoms): 6 s on 16 vCPUs (AMD EPYC).", "DD-RSH-CAM single point, with a search for lower states, in our DFT code (60 atoms): 386 s on 8 vCPUs (AMD EPYC).", "DD-RSH-CAM relaxation, with a search for lower states, in our DFT code, 3 runs (60 atoms): 120 to 1,165 s each on 8 vCPUs (AMD EPYC, Intel Xeon).", "DD-RSH-CAM band edges of the host in our DFT code (5 atoms): 7 s on 16 vCPUs (AMD EPYC).", "HSE06 single point of a reference in our DFT code, 2 runs (1 to 2 atoms): 17 to 30 s each on 8 vCPUs (AMD EPYC).", "r²SCAN single point, with a search for lower states, in our DFT code, 2 runs (60 atoms): 43 to 143 s each on 8 vCPUs (AMD EPYC, Intel Xeon).", "r²SCAN single point of a reference in our DFT code, 2 runs (1 to 2 atoms): 3 to 5 s each on 8 vCPUs (AMD EPYC)."]}